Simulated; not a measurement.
{"formula": "Ag2ZnSnTe4", "space_group": "I-4", "property": "point defect", "of": {"defect": "Sr on Ag's site", "site": ["Ag", "2c", 0, 0.5, 0.25]}, "method": {"name": "r²SCAN+rVV10 supercell at one k-point, searched from several starting structures in PBEsol, corrected for its size, and set against HSE06's band edges", "program": "VASP 6.6.1, with our DFT code for the band edges and the permittivity, and pydefect 0.10.1 for the correction"}, "notes": ["Charges from +1 to −1 were calculated, in a supercell of 48 atoms whose images lie 11.8 Å apart. There, at one mean-value k-point, away from Γ, VASP relaxed 14 defect structures with PBEsol, and then, with r²SCAN+rVV10, the best at each charge that the defect held. A relaxation stops, often at its first step in the second functional, once it is predicted to gain under 4 meV more in the first or 8 meV in the second, and that gain is counted. One that runs out of steps may have up to 50 meV left. The size correction (after Kumagai and Oba) uses a static permittivity of 11.2 to 11.9 by axis, from our DFT code's perturbation theory with r²SCAN. That functional gives this crystal a direct gap of only 0.45 eV, so the permittivity is a rough one, from a coarse k-mesh that avoids the points of high symmetry. Of two sites it is on the one that is lowest at a charge of +1, by 0.11 eV in PBEsol. Its other charges were started only there, and on another site its levels may differ.", "Only the nearest neighbours are listed, so longer bonds may be left out.", "The remaining notes are on the crystal's structure and ground state.", "The ground state's two gaps alone don't show whether spin–orbit coupling has inverted the bands.", "r²SCAN+rVV10 puts Cu's and Ag's filled d levels too high, so such a compound's gap is typically 0.6 to 1.1 eV too narrow, and can close.", "With spin–orbit coupling a gap in r²SCAN+rVV10 is usually too narrow, unless the bands are inverted, so it needn't be nearer the real one than the gap without."], "structure": {"cell": {"a": 6.388, "c": 12.38}, "sites": [["Ag", "2a", 0, 0, 0], ["Ag", "2c", 0, 0.5, 0.25], ["Zn", "2b", 0, 0, 0.5], ["Sn", "2d", 0, 0.5, 0.75], ["Te", "8g", 0.241, 0.2419, 0.3806]], "relaxed_in": "r²SCAN+rVV10", "starting_structure": "a calculated one, made by putting other elements into a structure from the Materials Project or the Crystallography Open Database and relaxing it with the learned potential PET-OMat"}, "values": {"host_band_gap_eV": 0.88, "stable_charges": [1, 0], "transition_levels": [{"charges": "+1/0", "above_valence_band_eV": 0.87, "below_conduction_band_eV": 0.01, "kind": "shallow donor"}], "formation_energy_with_fermi_level_at_valence_band_top_eV": {"+1": 1.11, "0": 1.98, "-1": 2.96}, "formation_energy_with_fermi_level_in_mid_gap_eV": 1.55, "growth_for_these_energies": {"favours_the_defect": "most", "chemical_potentials_from_elements_at_0_K_eV": {"Sr": -4.08, "Ag": -0.12}, "in_equilibrium_with": ["the phases into which the crystal would decompose, in its place", "elemental Te", "solid Ag₂Te from the Materials Project", "solid SrTe from the Materials Project"]}}, "ground_state": {"method": "r²SCAN+rVV10", "program": "our DFT code", "energy_above_hull_meV_per_atom": 18, "magnetic_order": "none"}, "notes_on_the_results": {"notes": ["Aligned by the mean electrostatic potential, HSE06's valence-band top lies 0.27 eV below r²SCAN+rVV10's, and its conduction-band bottom 0.19 eV above r²SCAN+rVV10's, whose gap is 0.42 eV with the supercell's settings. These values leave out spin–orbit coupling, which narrows the ground state's gap by 0.18 eV. Unless it is said below, a deep level stays put while those edges move, so its depth changes by that edge's shift.", "The level (+1/0) is shallow: no deeper state of its electron was found by a search that began in PBEsol, and a hydrogen-like model with a calculated band mass of 0.1 free-electron masses binds it by roughly 0.01 eV. No negative state was found to be stable in the gap (though the crossing (+1/−1) lies only 0.04 eV inside the conduction band).", "At a charge of +1, it has 4 Te at 3.08 to 3.22 Å, where Ag had 4 Te at 2.78 Å, and lies 0.7 Å off the site.", "At a charge of −1 it or the atoms near it can rearrange, but the best such structure that was found misses being stable by 0.09 eV where it comes nearest: it has 5 Te at 3.12 to 3.65 Å and 1 Ag at 3.49 Å, where Ag had 4 Te at 2.78 Å, and lies 1.3 Å off the site, and 3 Te atoms have moved 0.6 to 0.8 Å off their sites.", "These energies put the crystal 18 meV per atom above its competing phases of other formulas, which is within the functional's error, so it is taken as level with them, which narrows the chemical potentials' range or fixes them."], "on_the_method": {"known_error": "Twenty donors' levels were 0.15 eV from measured ones on average, but the seven deeper than 0.1 eV were 0.4 off and the worst 1.4; formation energies were 0.5 eV off for Schottky and Frenkel pairs, nearly all in halides, and a like calculation of neutral oxygen vacancies was 0.8 eV off."}}, "run_times": {"this_property": ["Our DFT code, r²SCAN single point, 2 runs (8 atoms): 10 s (36 k-points) and 22 s (144 k-points) on 4 vCPUs.", "Our DFT code, r²SCAN single point with band energies, 2 runs (8 atoms, 5×5×5 k-mesh): 15 s (bands at 3 k-points) and 41 s (bands at 80 k-points) on 4 vCPUs.", "Our DFT code, HSE06 single point with band energies (8 atoms, 75 k-points, bands at 1 k-point): 80 s on 16 vCPUs (AMD EPYC).", "Our DFT code, HSE06 single point (8 atoms, 75 k-points): 65 s on 16 vCPUs (AMD EPYC).", "Our DFT code, r²SCAN single point with band energies (8 atoms, 75 k-points, bands at 4 k-points): 7 s on 4 vCPUs (Intel Xeon 6975P-C).", "Our DFT code, r²SCAN DFPT permittivity and Born charges with their ground state (8 atoms, 32 k-points): 1.8 min on 16 vCPUs (AMD EPYC).", "Our DFT code, r²SCAN DFPT Γ-point phonons with their ground state (8 atoms, 32 k-points): 62 min on 4 vCPUs (Intel Xeon Platinum 8488C).", "pydefect, finite-size charge corrections, 13 runs: 2 to 3 s each on 4 vCPUs (AMD EPYC), summing to 36 s.", "Its runs, timed or not, include those on the perfect crystal, and any on an element, but not those behind its hull of competing phases."]}}